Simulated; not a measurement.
{"property": "binding of a point defect to a dislocation", "host": "AlP", "host_structure": "zinc-blende", "dislocation": "30° Shockley partial", "burgers_vector": "1/6⟨112⟩, 2.24 Å long", "line": "⟨110⟩", "glide_plane": "{111}", "core": "Al core", "form": "glide set, with its core atoms paired along the line", "defect": "O in place of P", "series": ["Substitutes for P, and its vacancy, at the 30° Shockley partial (Al core) in AlP, by defect", "O in place of P at the dislocations of AlP, by dislocation"], "definition": "The defect's energy in the perfect crystal less that at its best place found at the core, each over the same cell without it, so that a positive value means attraction. The defect is defined by the atoms added and removed, and may take any shape. The main value has the Fermi level 55% of the way up each method's own gap, which is about as near to the middle as the clean cores stay neutral in HSE06, and on each side the charge that HSE06 makes stable there, among those found. The cores' own bands keep their filling.", "cell": "A periodic cell of 576 atoms, 15.5 Å long along the line, has two straight dislocations of opposite sign, joined by a ribbon of intrinsic stacking fault. Each lies 19 Å from the nearest other, and the cell was strained to cancel its mean stress, except along the line. The two cores are chemically unlike, and can carry opposite charges, which shifts each one's electrostatic potential. One dislocation takes the defect.", "method": "Plane-wave PAW DFT in our DFT code, at 0 K, with no vibrations or spin–orbit coupling. Every run has a cutoff of 330 eV (the middle of its fade, and below the program's default for many elements) and Gaussian smearing of 0.01 eV. r²SCAN relaxed the structures, at its own lattice. The values in HSE06 and a dielectric-dependent r²SCAN hybrid (13.6% exact exchange, which is 1/ε∞ in r²SCAN) are single points on those. Each supercell's energy follows our DFT code's search for lower electronic states, magnetic ones included. The reference is a perfect supercell of 576 atoms with the same length along the line. Forces are under 0.02 eV/Å, at the k-point (¼, ¼, ¼). Charged cells have Kumagai and Oba's correction, with r²SCAN's static permittivity (a mean of 9.5), and the two cells are aligned by the potential at the atoms farthest from the cores. A charge counts only where our own test finds its carriers bound to the defect, and not spread through the cell or along a core. A carrier that only a hybrid's own relaxation would trap is missed.", "search": "At the core the learned potential PET-MAD made 68 relaxations, from unlike sites and from random leaps. At each charge of the main search another learned potential relaxed 48 starts. DFT relaxed 32 structures: the lowest of those and some sites picked for their strain or bonding, and at other charges its own lowest and some with a bond opened. The perfect crystal was searched likewise, with 12 in DFT.", "known_errors": "This kind of calculation missed its small check against measurements. In Si, r²SCAN binds neutral O 44% and neutral B 90% more strongly than measured, and neutral Au 53% more weakly, though measurements average over sites. A weaker check of sites, mostly against images of nitride alloys, passed with 9 of 10: in eight cases in GaN, AlN and diamond (four from one experiment) r²SCAN puts the solute on the observed side of the core, as its size alone would, and in GaN it picks the dislocation that gathers more Al, but not the one that gathers more Mg. Binding energies in other hosts, and the charge levels, are unchecked. In 15 repeats, a cell with 1.8 times the atoms changed r²SCAN's binding by 0.025 eV (3%) on average, and by up to 0.08 eV (20%) for a charged dopant in GaAs. In 5, a longer line changed it by 0.016 eV (1%) on average. In 29 random cases, two searches from different seeds, one twice as wide and neither with exchanges of atoms, gave main values within 0.05 eV in 25. For a vacancy and an interstitial in SiC they differed by 0.6 and 0.7 eV (19 and 66%). In 6 cases the energy at some charge differed by over 0.1 eV, so the other charges and the levels are less sure. On 67 bindings in 14 semiconductors, r²SCAN in VASP differed by 0.024 eV (2%) on average, and at most by 0.18 eV (43%), for Cu in InP. That leaves out five in which VASP ended in another spin state, and those in which it gave no value. In 58 tests of r²SCAN, PBEsol and RPBE on small cells, these settings gave forces within 0.5% of those at 600 eV with the default cores.", "doubts": ["A charged defect's binding here includes the electrostatic potential of a charged line, which depends on the distance to the other core, and in a real crystal on its screening.", "Some of these results are doubtful; see the notes after them."], "charge": {"at_the_core": 1, "in_the_perfect_crystal": 1}, "binding_energy_eV": {"r²SCAN": 1.16, "HSE06": 1.15, "dielectric-dependent r²SCAN hybrid": 1.18}, "agreement": "All find attraction. They span 0.03 eV, or 3% of their mean size.", "by_charge": {"+3": {"r²SCAN at the core": "3 Al at 1.85–1.91 Å, 0.0 μB, but not stable while the clean core is neutral, so the core itself may hold these carriers", "r²SCAN in the perfect crystal": "not calculated"}, "+2": {"r²SCAN at the core": "3 Al at 1.85–1.92 Å, 1.0 μB, but not stable while the clean core is neutral, so the core itself may hold these carriers", "r²SCAN in the perfect crystal": "not calculated"}, "+1": {"r²SCAN at the core": "3 Al at 1.86–1.91 Å, 0.0 μB", "r²SCAN in the perfect crystal": "3 Al at 1.93 Å, 0.0 μB", "binding_eV": {"r²SCAN": 1.16, "HSE06": 1.15}}, "0": {"r²SCAN at the core": "3 Al at 1.82–1.92 Å, 1.0 μB", "r²SCAN in the perfect crystal": "3 Al at 1.90–1.91 Å, 1.0 μB", "binding_eV": {"r²SCAN": 0.98, "HSE06": 0.97}}, "−1": {"r²SCAN at the core": "3 Al at 1.77–1.97 Å, 0.0 μB", "r²SCAN in the perfect crystal": "3 Al at 1.83–2.00 Å, 0.0 μB", "binding_eV": {"r²SCAN": 1.01, "HSE06": 1.0}}, "−3": {"r²SCAN at the core": "changes the other dislocation's bonds, probably by passing carriers to it", "r²SCAN in the perfect crystal": "leaves electrons in a band"}}, "charge_levels": {"about": "Transitions between the charges that count, in eV above the perfect crystal's valence edge, so with no shallow, hydrogen-like ones. HSE06 has only the charges that r²SCAN makes stable, or nearly so, in or near its gap, at the core or in the crystal. The core's are given only within the window in which the clean core stays neutral, as judged by the clean array's bands and by opening a bond to trap two carriers. Here it's narrowed by a deeper trap, which separate runs found by relaxing a guest's charged form without the guest.", "r²SCAN": {"crystal's_gap": 1.92, "in_the_perfect_crystal": {"+1/0": 1.46, "0/−1": 1.75}, "window": [1.04, 1.85], "at_the_core": {"+1/0": 1.64, "0/−1": 1.72}, "binding_eV_with_the_Fermi_level_at_the_window's_ends": [1.16, 1.01]}, "HSE06": {"crystal's_gap": 2.28, "in_the_perfect_crystal": {"+1/0": 1.79, "0/−1": 1.97}, "window": [1.26, 2.28], "at_the_core": {"+1/−1": 1.96}, "binding_eV_with_the_Fermi_level_at_the_window's_ends": [1.15, 1.0]}}, "by_place": {"about": "r²SCAN's binding at each unlike place that it relaxed, with the charge +1 there and in the perfect crystal.", "columns": ["x from the core's middle (Å)", "y", "the clean site's volume (% over the crystal's)", "nearest atoms", "binding (eV)"], "rows": [[0.4, 2.8, -1.4, "3 Al at 1.86–1.91 Å", 1.16], [-2.1, 0.1, -1.2, "3 Al at 1.85–1.92 Å", 0.98], [2.3, 0.1, -0.1, "3 Al at 1.85–1.92 Å", 0.94], [0.1, 3.3, -0.7, "3 Al at 1.91–1.94 Å", 0.89], [-0.7, 5.8, -2.1, "3 Al at 1.89–1.92 Å", 0.6], [-0.1, -3.8, 4.2, "3 Al at 1.90–1.94 Å", 0.42], [-2.3, -0.6, 7.1, "3 Al at 1.90–1.97 Å", 0.34], [2.6, -0.6, 8.0, "3 Al at 1.89–1.98 Å", 0.25], [8.8, -10.2, 0.0, "3 Al at 1.92–1.93 Å", 0.06, "between the dislocations"]]}, "structures_in_r²SCAN": {"about": "Of the main states. Atoms are given in Å from the guest, with z along the line, and at the core y normal to {111}. The crystal's nearest neighbours are 2.37 Å apart. A Löwdin charge depends on its basis, and suits only a comparison of the two places.", "clean_core": {"period_ang": 7.75, "in_7.75_ang_of_line": {"rings_of_3_4_5_or_7_atoms": {"5": 3}, "atoms_without_their_four_usual_neighbours": {"Al bonded to 1 Al and 3 P": 2}}, "shortest_and_longest_bonds_ang": {"Al–P": [2.32, 2.46], "Al–Al": [2.59, 2.59]}, "least_and_greatest_bond_angle_deg": [87, 127]}, "at_the_core": {"ang_from_the_core's_middle": 2.8, "side": "the extra half-plane's (compressed)", "clean_site's_Voronoi_volume_percent_over_the_crystal's": -1.4, "clean_site's_neighbours": {"Al": 4}, "electron's_potential_energy_at_the_clean_site_over_the_far_atoms'_eV": 0.45, "nearest_atoms": "3 Al at 1.86–1.91 Å", "ang_off_its_site": 0.51, "host_atoms_that_moved_over_0.3_bonds": 0, "Lowdin_charge_e": -0.81, "moment_added_to_the_cell_muB": 0.0, "charge_correction_eV": 0.08, "atoms": ["O 0.00 0.00 0.00", "Al -1.10 0.68 -1.33", "Al 1.74 0.68 0.14", "Al -0.24 -1.69 0.86", "Al -1.42 0.77 2.79", "P -0.18 0.03 -3.39", "P 1.57 -3.08 0.00", "P 3.04 -0.05 -1.71", "P 2.88 -0.04 2.09", "P -3.36 -0.05 -1.24", "P -1.30 3.06 -1.44", "P 1.94 3.05 0.29", "P -2.20 -3.11 0.72", "Al -0.27 -1.98 3.58", "P -1.32 3.07 2.38", "Al 2.86 -2.41 -1.88", "Al 2.87 -2.44 1.91", "Al 2.01 0.79 -3.65"]}, "in_the_perfect_crystal": {"nearest_atoms": "3 Al at 1.93 Å", "ang_off_its_site": 0.51, "host_atoms_that_moved_over_0.3_bonds": 0, "Lowdin_charge_e": -0.8, "moment_added_to_the_cell_muB": 0.0, "charge_correction_eV": 0.08, "atoms": ["O 0.00 0.00 0.00", "Al 0.34 -1.90 0.00", "Al -0.61 0.79 -1.66", "Al -0.61 0.79 1.66", "Al 3.22 1.14 0.00", "P -2.87 0.15 -1.90", "P -1.78 -2.96 0.00", "P -2.87 0.15 1.90", "P 1.54 -2.86 1.86", "P 1.54 -2.86 -1.86", "P -0.60 3.20 -1.86", "P -0.60 3.20 1.86", "P 0.47 0.17 3.74", "P 0.47 0.17 -3.74", "Al -4.03 0.95 0.00", "Al -2.91 -2.22 1.94", "Al -2.91 -2.22 -1.94"]}}, "notes_on_the_results": {"doubts": ["In HSE06 the clean cell would itself take up charge at that Fermi level, so the neutral line isn't the true reference there."]}, "run_times": ["r²SCAN relaxation of the host alone in the dipole's cell, with a search for lower electronic states, in our DFT code (576 atoms): 26 s on one H100.", "a search of a defect's sites and shapes, with the learned potential PET-MAD, 2 runs (576 atoms): 225 to 394 s each on 16 vCPUs (AMD EPYC 9755).", "r²SCAN relaxation of the defect in the dipole's cell, with a search for lower electronic states, in our DFT code, 32 runs (576 atoms): 26 to 69 s each on one H100.", "relaxations with a learned potential, and not DFT, 10 runs (576 atoms): 5 to 12 s each on one shared H100.", "r²SCAN relaxation of the host after the guest has left, in the dipole's cell, with a search for lower electronic states, in our DFT code, 3 runs (576 atoms): 29 to 50 s each on one H100.", "HSE06 single point of the defect in the dipole's cell, with a search for lower electronic states, in our DFT code, 5 runs (576 atoms): 49 to 56 s each on one H100.", "HSE06 single point of the host alone in the dipole's cell, with a search for lower electronic states, in our DFT code (576 atoms): 45 s on one H100.", "r²SCAN relaxation of carriers that the clean core traps, in the dipole's cell, with a search for lower electronic states, in our DFT code, 2 runs (576 atoms): 24 to 43 s each on one H100.", "HSE06 single point of carriers that the clean core traps, in the dipole's cell, with a search for lower electronic states, in our DFT code (576 atoms): 45 s on one H100.", "dielectric-dependent r²SCAN hybrid single point of the defect in the dipole's cell, with a search for lower electronic states, in our DFT code (576 atoms): 70 s on one H100.", "dielectric-dependent r²SCAN hybrid single point of the host alone in the dipole's cell, with a search for lower electronic states, in our DFT code (576 atoms): 65 s on one H100.", "r²SCAN relaxation of the host alone in the perfect supercell, with a search for lower electronic states, in our DFT code (576 atoms): 24 s on one H100.", "r²SCAN relaxation of the defect in the perfect supercell, with a search for lower electronic states, in our DFT code, 12 runs (576 atoms): 25 to 61 s each on one H100.", "HSE06 single point of the defect in the perfect supercell, with a search for lower electronic states, in our DFT code, 3 runs (576 atoms): 50 s each on one H100.", "HSE06 single point of the host alone in the perfect supercell, with a search for lower electronic states, in our DFT code (576 atoms): 44 s on one H100.", "dielectric-dependent r²SCAN hybrid single point of the defect in the perfect supercell, with a search for lower electronic states, in our DFT code (576 atoms): 81 s on one H100.", "dielectric-dependent r²SCAN hybrid single point of the host alone in the perfect supercell, with a search for lower electronic states, in our DFT code (576 atoms): 68 s on one H100."]}